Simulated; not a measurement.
{"formula": "C5H5CoN7O2", "space_group": "P2_1/c", "property": "refractive index and optical absorption", "method": {"name": "r²SCAN+rVV10 by independent particles, moved to HSE06's gap, without excitons, local fields, phonons or spin–orbit coupling", "program": "dft", "known_error": "We have no test on magnets, and in our tests on 54 other crystals with direct gaps over 1.2 eV, it missed the refractive index measured below the gap by 3% on average."}, "notes": ["The onsets share the error of HSE06's gap. In our tests on 44 magnetic insulators of 3d metals, HSE06 missed the measured gap, mostly an edge of absorption, by 0.7 eV on average, and was usually too wide.", "Coordinates of k are in the reciprocal axes of the conventional cell.", "The remaining notes are on the crystal's structure and ground state.", "r²SCAN makes azides too stable beside N₂. So an azide can seem stable though the real one would release energy by giving off N₂.", "Without a U, the gap in r²SCAN+rVV10 of a compound with moments on an open d shell can be several times too narrow.", "r²SCAN+rVV10 can choose the wrong magnetic order, or give one to a crystal that really has none."], "caution": "Some of these results are doubtful; see the notes after them.", "structure": {"cell": {"a": 6.874, "b": 10.035, "c": 12.651, "beta": 112.61}, "sites": [["Co", "4e", 0.1892, 0.1115, 0.0409], ["C", "4e", 0.2071, 0.1061, 0.2937], ["C", "4e", 0.2064, 0.1995, 0.3752], ["C", "4e", 0.2264, 0.5272, 0.8277], ["C", "4e", 0.2279, 0.053, 0.5105], ["C", "4e", 0.2383, 0.5504, 0.9376], ["O", "4e", 0.1999, 0.0663, 0.8757], ["O", "4e", 0.4867, 0.6114, 0.3877], ["N", "4e", 0.1415, 0.5978, 0.5451], ["N", "4e", 0.1918, 0.195, 0.7195], ["N", "4e", 0.1946, 0.175, 0.1983], ["N", "4e", 0.1998, 0.1808, 0.8251], ["N", "4e", 0.2108, 0.1814, 0.4804], ["N", "4e", 0.243, 0.6841, 0.6063], ["N", "4e", 0.3378, 0.7307, 0.1652], ["H", "4e", 0.2343, 0.6086, 0.7739], ["H", "4e", 0.2339, 0.0315, 0.5955], ["H", "4e", 0.2553, 0.6514, 0.9692], ["H", "4e", 0.3867, 0.5385, 0.3843], ["H", "4e", 0.4305, 0.6559, 0.3136]], "relaxed_in": "r²SCAN+rVV10", "starting_structure": "a measured one from the Crystallography Open Database"}, "values": {"refractive_index_at_long_wavelengths": 1.84, "electronic_permittivity": 3.38, "refractive_index_at_589_nm": 1.89, "refractive_index_at_589_nm_by_polarisation": {"at 9° from a": 1.62, "nearly perpendicular to the ab plane": 1.97, "along b": 2.04}, "birefringence_at_long_wavelengths": 0.392, "birefringence_at_589_nm": 0.425, "abbe_number": 22, "onset_of_direct_absorption_at_1_per_μm_eV": 3.42, "onset_above_band_gap_eV": 0.09, "onset_of_direct_absorption_at_10_per_μm_eV": 4.32, "direct_absorption_at_589_nm_per_μm": 0, "efficiency_of_an_ideal_solar_cell_0.5_μm_thick_by_direct_absorption_percent": 1.4}, "ground_state": {"method": "r²SCAN+rVV10", "program": "dft", "energy_above_hull_meV_per_atom": 370, "magnetic_order": "ferromagnetic", "kind_of_order_is_decided_in_this_method": false}, "notes_on_the_results": {"notes": ["Every transition is moved up by 1.91 eV, which makes the least direct gap 3.37 eV, as in HSE06. The band gap in HSE06 is 3.32 eV, and without phonons nothing is absorbed between the two.", "The transition across r²SCAN+rVV10's least direct gap, at the zone-boundary point k = (0.5, 0, 0), is forbidden or nearly so: its Kane energy 2|p|²/m is under 0.01 eV. The first transition at that point whose mean Kane energy is 1 eV or more lies 2.40 eV higher.", "The polarisations' onsets lie close together: their spread, from where one reaches 1 per μm to where all do, is 0.04 eV.", "Up to 10 eV, the mean ε₂, smoothed by 0.1 eV, has 6 peaks, of which the lowest in energy and the most prominent are 0.32 at 3.6 eV, 1.8 at 5.0 eV, 3.4 at 5.8 eV and 4.2 at 6.9 eV.", "The shift exceeds the gap that it corrects, so the strength of the absorption near the edge is uncertain. Where that absorption is strong, the index is uncertain too, even at long wavelengths. In a magnet one shift for all transitions is crude, and those within an ion's own shell, which colour many such crystals, are missing. Local fields would lower the index and the absorption most for light polarised perpendicular to its layers. In our tests on four layered semiconductors, that index less the one within the layers was 0.2 to 0.6 too high, so a large birefringence may be half the real one, and a small one many times too small or of the wrong sign.", "The remaining notes are on the crystal's structure and ground state.", "The magnetic order is undecided, since the lowest states are too close to rank with confidence.", "The gap depends on the order: in r²SCAN+rVV10 and on the same k-points, another state, with opposed spins and no net moment, has a gap that is 0.10 eV wider."]}, "run_times": {"this_property": ["HSE06 single point with band energies (80 atoms, 12 k-points, bands at 7 k-points, spin-polarised): 3.8 min on 32 vCPUs (Intel Xeon).", "r²SCAN+rVV10 single point with independent-particle optics (80 atoms, 60 k-points, 398 bands, k·p interpolation between the k-points, spin-polarised): 4.6 min on 16 vCPUs (AMD EPYC).", "r²SCAN+rVV10 single point with independent-particle optics (80 atoms, 60 k-points, 1 k-point for the optics, 116 empty bands, spin-polarised): 5.0 min on 16 vCPUs (AMD EPYC).", "Together these used 4.6 vCPU-hours."]}}